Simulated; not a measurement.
{"formula": "MgNiBN", "space_group": "P4/nmm", "property": "electric field gradients and quadrupole couplings", "method": {"name": "r²SCAN", "program": "our DFT code", "known_error": "In our tests on 74 crystals, 83 quadrupole couplings of various elements lay typically 10% from the measured ones, and within 25% four times in five, though small ones can be far off."}, "notes": ["The gradients are for atoms at rest. Vzz is the tensor's principal value of largest size. A coupling is the size of eQVzz/h, for the isotope's tabulated quadrupole moment Q (Stone, IAEA, INDC(NDS)-0833, 2021).", "The gradient at Ni is less sure than the known error says. In our repeats of gradients over 0.3 × 10²¹ V/m² that passed our other checks, our DFT code's and VASP's sizes differed by over a quarter at 17 of 48 sites of Ni and 12 of 44 of Ir, against 4% of all others."], "caution": "Some of these results are doubtful; see the notes after them.", "structure": {"origin_choice": 2, "cell": {"a": 3.283, "c": 7.362}, "sites": [["Mg", "2c", 0.25, 0.25, 0.3589], ["Ni", "2a", 0.75, 0.25, 0], ["B", "2c", 0.25, 0.25, 0.8326], ["N", "2c", 0.25, 0.25, 0.6447]], "relaxed_in": "r²SCAN", "starting_structure": "a calculated one from the Alexandria database"}, "values": {"sites": {"Mg": {"Vzz_1e21_V_per_m2": -0.36, "asymmetry": 0.0, "isotope": "25Mg", "quadrupole_coupling_size_MHz": 1.75, "highest_NQR_line_MHz": 0.524}, "Ni": {"Vzz_1e21_V_per_m2": 6.15, "asymmetry": 0.0, "isotope": "61Ni", "quadrupole_coupling_size_MHz": 24.1, "highest_NQR_line_MHz": 12.0}, "B": {"Vzz_1e21_V_per_m2": -2.31, "asymmetry": 0.0, "Vzz_axis": "along c (towards a neighbouring N)", "isotope": "11B", "quadrupole_coupling_size_MHz": 2.27, "highest_NQR_line_MHz": 1.13}, "N": {"Vzz_1e21_V_per_m2": -2.01, "asymmetry": 0.0, "isotope": "14N", "quadrupole_coupling_size_MHz": 0.996, "highest_NQR_line_MHz": 0.747}}}, "ground_state": {"method": "r²SCAN", "program": "our DFT code", "energy_above_hull_meV_per_atom": 65, "magnetic_order": "none"}, "notes_on_the_results": {"notes": ["By Löwdin's projections, B's p orbital along the axis of Vzz holds 0.94 electrons, and the two across it 0.84 each on average. These counts move charge from anions to cations, so they compare only between sites with like neighbours, and to about 0.03 electron. In our tests an imbalance of under 0.2 electron followed the gradient poorly.", "At Mg, Ni and N, a coarser mesh of k-points may change the gradient by up to a quarter, or by 0.04 × 10²¹ V/m² where it is small.", "The remaining notes are on the crystal's structure and ground state.", "The ground state's bands, in r²SCAN, touch or overlap only slightly, and that functional can close a real gap."]}, "run_times": {"this_property": ["Our DFT code, r²SCAN single point with electric field gradients (8 atoms, 5,054 k-points): 8 s on 16 vCPUs (AMD EPYC).", "Our DFT code, r²SCAN single point with electric field gradients (8 atoms, 2,352 k-points): 18 s on 4 vCPUs (Intel Xeon).", "Our DFT code, r²SCAN single point (8 atoms, 1,152 k-points): 17 s on 4 vCPUs (Intel Xeon).", "Together these used 4.5 vCPU-minutes."]}}